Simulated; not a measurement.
{"formula": "ThOSe", "space_group": "P4/nmm", "property": "point defect", "of": {"defect": "Se on O's site"}, "method": {"name": "HSE06 supercell at one k-point, with the atoms held where r²SCAN left them after a search in PBEsol, and corrected for its size", "program": "VASP 6.6.1, with our DFT code for the band gap and the permittivities, and pydefect 0.10.1 for the correction", "known_error": "This sort of defect wasn't checked systematically, but donors' levels deeper than 0.1 eV were 0.3 eV from measured ones on average, and anion vacancies' 0.5 eV; it binds localised holes less deeply than our study in r²SCAN, by up to 2 eV in the widest gaps."}, "notes": ["Charges from +2 to −2 were calculated, in a supercell of 48 atoms whose images lie 10.7 Å apart. There, at one mean-value k-point, away from Γ, VASP relaxed 16 defect structures with PBEsol, and then, with r²SCAN, the best at each charge that the defect held. A relaxation stops, often at its first step in the second functional, once it is predicted to gain under 4 meV more in the first or 8 meV in the second, and that gain is counted. One that runs out of steps may have up to 50 meV left. The size correction (after Kumagai and Oba) uses a static permittivity of 22 to 26 by axis.", "An electron that might trap itself beside it wasn't sought. Only the nearest neighbours are listed, so longer bonds may be left out.", "The remaining notes are on the crystal's structure and ground state.", "The gap in r²SCAN is typically 20 to 30% too narrow, by our tests.", "With spin–orbit coupling a gap in r²SCAN is usually too narrow, so it needn't be nearer the real one than the gap without."], "caution": "Some of these results are doubtful; see the notes after them.", "structure": {"origin_choice": 2, "cell": {"a": 4.038, "c": 7.071}, "sites": [["Th", "2c", 0.25, 0.25, 0.1876], ["O", "2a", 0.75, 0.25, 0], ["Se", "2c", 0.25, 0.25, 0.6384]], "relaxed_in": "r²SCAN", "starting_structure": "a measured one from the Crystallography Open Database"}, "values": {"host_band_gap_eV": 1.61, "stable_charges": [0], "transition_levels": []}, "ground_state": {"method": "r²SCAN", "program": "our DFT code", "energy_above_hull_meV_per_atom": 0, "magnetic_order": "none"}, "notes_on_the_results": {"notes": ["VASP then ran HSE06 on three of the defect's structures and on the perfect cell, with the atoms held. Those are the states that were stable in r²SCAN or might become so, and the hybrid hasn't tested any other charge. The valence-band top is the perfect cell's highest level, moved by r²SCAN's step from its k-point to the true top, and the gap of 1.6 eV is HSE06's by our DFT code. These values leave out spin–orbit coupling, which narrows the ground state's gap by 0.20 eV.", "The defect is neutral at every Fermi level, with no level found in the gap. No positive state was found to be stable in the gap (though the crossing (+1/0) lies only 0.02 eV inside the valence band). No negative state was found to be stable in the gap.", "Counting from the valence-band top, the study from r²SCAN's energies, in the same gap, has (+1/0) at 0.03 eV. That study's energy at a charge of +1 isn't plain r²SCAN's, whose self-interaction tends to spread a carrier. The trapped hole's energy is taken from its orbital, as calculated in the same structure without that carrier.", "At a charge of 0, it has 4 Th at 2.72 Å, 4 O at 2.96 Å and 4 Se at 3.30 Å, where O had 4 Th at 2.42 Å, 4 O at 2.86 Å and 4 Se at 3.26 Å.", "Much of the conduction-band bottom lies on Th, whose 5f levels r²SCAN misplaces, so the defect's levels are less sure than usual."]}, "run_times": {"this_property": ["Our DFT code, r²SCAN single point (6 atoms, 72 k-points): 6 s on 4 vCPUs (AMD EPYC).", "Our DFT code, HSE06 single point (6 atoms, 128 k-points): 35 s on 16 vCPUs (AMD EPYC).", "Our DFT code, r²SCAN single point with band energies (6 atoms, 144 k-points, bands at 4 k-points): 7 s on 4 vCPUs (AMD EPYC).", "Our DFT code, r²SCAN DFPT Γ-point phonons, permittivity and Born charges with their ground state (6 atoms, 192 k-points, further k-points of its own for the field's response): 34 s on 16 vCPUs (AMD EPYC).", "pydefect, finite-size charge corrections, 21 runs: 2 to 4 s each on 4 vCPUs, summing to 50 s.", "Its runs, timed or not, include those on the perfect crystal, and the semilocal search for the defect's structures."]}}